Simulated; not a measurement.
{"formula": "KNa2CuBr4", "space_group": "Cmcm", "property": "refractive index and optical absorption", "method": {"name": "r²SCAN+rVV10 by independent particles, moved to HSE06's gap, without excitons, local fields, phonons or spin–orbit coupling", "program": "dft", "known_error": "In our tests on 54 crystals with direct gaps over 1.2 eV, it missed the refractive index measured below the gap by 3% on average, while Abbe numbers were about a quarter too high, and absorption near the edge was often only half the measured."}, "notes": ["The onsets share the error of HSE06's gap. In our tests on 80 compounds of Cu or Ag, HSE06 missed the measured gap by 0.35 eV on average, and was usually too narrow.", "The remaining notes are on the crystal's structure and ground state.", "r²SCAN binds monovalent Cu in halides too weakly against divalent Cu and the metal, by 0.3 to 0.5 eV for each Cu atom in our tests against measurement. So it makes the real CuCl, CuBr and CuI unstable, and halides with less Cu too stable.", "r²SCAN+rVV10 puts Cu's and Ag's filled d levels too high, so such a compound's gap is typically 1 to 2 eV too narrow, and can close."], "structure": {"cell": {"a": 4.161, "b": 14.099, "c": 14.589}, "sites": [["K", "4c", 0, 0.1146, 0.25], ["Na", "8f", 0, 0.3707, 0.0542], ["Cu", "4c", 0, 0.8405, 0.25], ["Br", "4a", 0, 0, 0], ["Br", "4c", 0, 0.4352, 0.25], ["Br", "8f", 0, 0.2656, 0.6178]], "relaxed_in": "r²SCAN+rVV10", "starting_structure": "a calculated one from the Alexandria database"}, "values": {"refractive_index_at_long_wavelengths": 1.73, "electronic_permittivity": 3.01, "refractive_index_at_589_nm": 1.76, "refractive_index_at_589_nm_by_polarisation": {"along a": 1.78, "along b": 1.76, "along c": 1.75}, "birefringence_at_long_wavelengths": 0.021, "birefringence_at_589_nm": 0.027, "abbe_number": 33, "onset_of_direct_absorption_at_1_per_μm_eV": 4.01, "onset_above_band_gap_eV": 0.1, "onset_of_direct_absorption_at_10_per_μm_eV": 6.07, "direct_absorption_at_589_nm_per_μm": 0, "efficiency_of_an_ideal_solar_cell_0.5_μm_thick_by_direct_absorption_percent": 0.0}, "ground_state": {"method": "r²SCAN+rVV10", "program": "dft", "energy_above_hull_meV_per_atom": 22, "magnetic_order": "none"}, "notes_on_the_results": {"notes": ["Every transition is moved up by 1.27 eV, which makes the least direct gap 3.92 eV, as in HSE06. That is also its band gap.", "The transition across r²SCAN+rVV10's least direct gap, at Γ, is weak: its Kane energy 2|p|²/m is 0.76 eV, as a mean over polarisations (2.3 along a, 0.00 along b and 0.00 along c). The first transition at that point whose mean Kane energy is 1 eV or more lies 1.86 eV higher.", "Some polarisation reaches 1 per μm at 3.94 eV, and at 4.16 eV all of them do, a spread of 0.22 eV. By axis, it is first reached at 3.94 eV along a, 4.16 eV along b and 4.12 eV along c.", "Up to 11 eV, the mean ε₂, smoothed by 0.1 eV, has peaks of 0.61 at 4.8 eV, 1.8 at 6.8 eV, 4.6 at 8.5 eV and 4.8 at 9.7 eV."]}, "run_times": {"this_property": ["HSE06 single point with band energies (16 atoms, 24 k-points, bands at 3 k-points): 13 s on 16 vCPUs (AMD EPYC).", "r²SCAN+rVV10 single point with independent-particle optics (16 atoms, 48 k-points, 24-point k-mesh for the optics, 151 bands, k·p interpolation between the k-points): 99 s on 4 vCPUs (Intel Xeon).", "r²SCAN+rVV10 single point with independent-particle optics (16 atoms, 48 k-points, 1 k-point for the optics, 34 empty bands): 46 s on 4 vCPUs (Intel Xeon).", "Together these used 13 vCPU-minutes."]}}